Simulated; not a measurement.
{"material": "amorphous SiO₂/largely crystalline HfO₂ with an oxide layer of 50% Lu and 50% Sc", "family": "dipole layers between amorphous silica and largely crystalline hafnia", "design": {"dopant": "Sc", "codopant": "Lu", "share": 50}, "added_cations_1e14_per_cm2": {"Lu": 3.63, "Sc": 3.63}, "method": "Learned potentials made this structure. NEP89 quenched the two films, and PET-MAD relaxed them, and then, with every mass set to 25 u, melted the middle of the stack at 5000 K, held it at 3200 K for 4.5 ps, cooled it to 1400 K in 9 ps and then to 100 K, and relaxed it. r²SCAN at 500 eV (PAW, Γ point, dipole correction) then relaxed it for up to 12 steps, towards 0.12 eV/Å. Atoms tagged 0 stayed where the potentials put them, and those tagged 2 moved as one body. The undoped stacks' and crystalline oxides' values were calculated beforehand in the DFT code, with the same PAW files. A threshold shift is the vacuum step of a blank, which is the same stack with a layer of HfO₂, less this stack's.", "check_against_measurements": "This method missed its check: for six elements, differences between mean shifts were 0.32 V off, where 0.25 was allowed and predicting no change gives 0.44. That supports a large change's direction, and not its size. The other quantities are unchecked. No measured shift was compared for Lu. Measured with Sc alone, in other stacks: −0.05 V for a whole film of its oxide, with fixed charge taken out (Adachi et al., ECS Transactions 11(4), 157, 2007).", "limits": "There is no silicon channel, gate metal or fixed charge, and the layer was put at the interface by hand. The potentials have no explicit long-range electrostatics. PET-MAD's energies favour large dipoles more than r²SCAN's do, so it probably exaggerates differences between layers. The slab's free faces can set its gap. The melt's height is fixed by an assumed volume for each oxide, which the added thickness mostly repeats.", "note": "This is one small glass. Its step scatters from glass to glass by 0.6 to 1.2 V, depending on the layer, so only the mean of many is a prediction. A state's shares are as the DFT code divides it among the atoms, and another division would give other shares.", "zero_of_the_shifts": "The blank only adds HfO₂ to HfO₂, which should shift nothing, yet its vacuum step lies 0.26 ± 0.05 V from that of the stack with no layer, for an unknown cause. So the zero of these shifts is unsure by about that much, and those from the blank were mostly more negative than the measured ones. This layer's mean shift is negative from the blank and positive from the stack with no layer, so the calculation doesn't show which way it moves a threshold.", "threshold_shift_of_all_cells_V": {"mean": -0.151, "standard_error": 0.079, "cells": 128, "mean_from_the_stack_with_no_layer": 0.113}, "r2SCAN": {"vacuum_step_hafnia_less_silica_eV": -0.761, "slab_gap_eV": 4.096, "highest_filled_state_shares": {"Si": 0.0, "O": 0.94, "Hf": 0.05, "Lu": 0.0, "Sc": 0.0}, "lowest_empty_state_shares": {"Si": 0.02, "O": 0.47, "Hf": 0.21, "Lu": 0.04, "Sc": 0.25}, "threshold_shift_V": -0.712, "largest_force_left_eV_per_angstrom": 0.118, "dopants": {"Lu": {"effective_coordination_number": 5.34, "oxygen_bond_angstrom": 2.222, "share_of_its_oxygens_on_Si": 0.32, "share_of_its_oxygens_on_Hf": 0.68}, "Sc": {"effective_coordination_number": 4.71, "oxygen_bond_angstrom": 2.089, "share_of_its_oxygens_on_Si": 0.39, "share_of_its_oxygens_on_Hf": 0.67}}, "Si_O_Si_bridges": 43, "oxygens_on_one_Si": 11, "O_O_bonds": 0}, "structure_from_the_learned_potentials": {"cell_angstrom": [10.5, 10.5, 29.0], "elements": "Si Si O O O O O Si O O Si O O O Si O O O Si O O Si Si O O O O Si O O O O Si O Si O Si O Si O O O O O Si O Si Si Si O O Si Si O O O O O O Si O O O O O Si O Si Si O Si O O O O Hf O Hf Hf Hf O O O O O O Hf Hf Hf O O O Hf Hf Hf O O O O O Hf O O O O Hf Hf O O Hf O Hf O O O Hf Hf O O O Hf Hf O O Hf O Hf Hf O Hf O Hf O O O O O O O O O O O O O O Lu O O Sc Sc O O Sc O O O Lu Lu Lu Sc O O O", "tags": "00011101010000001100100100011011000111101101111110000000010110110001011022212212211211211212211211212222111122221212121212111122212211111111222211111111111111111111", "positions_angstrom": [[7.484, 8.54, 6.361], [7.099, 0.85, 6.349], [1.597, 6.34, 6.018], [6.228, 2.234, 11.396], [4.722, 5.694, 11.812], [8.396, 9.339, 11.559], [4.735, 9.194, 9.027], [1.573, 7.935, 11.333], [6.748, 2.186, 5.483], [10.404, 3.225, 12.069], [2.865, 2.581, 6.486], [6.34, 3.605, 7.593], [8.898, 7.745, 6.407], [1.711, 3.65, 6.049], [1.023, 4.974, 6.66], [5.766, 0.5, 7.249], [5.733, 9.152, 17.62], [6.882, 7.111, 11.578], [5.43, 6.338, 6.124], [4.28, 2.982, 5.846], [6.991, 4.52, 12.483], [6.027, 9.98, 8.499], [9.657, 0.68, 8.179], [9.258, 6.865, 12.57], [5.428, 6.012, 7.739], [2.886, 7.628, 7.975], [1.308, 4.886, 8.262], [3.821, 4.358, 11.974], [1.134, 6.481, 10.602], [9.919, 5.189, 6.468], [6.491, 0.246, 9.848], [0.417, 9.056, 11.3], [6.574, 5.019, 8.376], [10.076, 2.051, 8.974], [5.82, 3.424, 6.052], [1.649, 2.333, 10.388], [5.457, 0.871, 10.957], [4.724, 3.448, 13.114], [7.849, 2.216, 18.782], [6.456, 7.503, 5.694], [4.062, 1.233, 10.173], [10.214, 4.48, 10.124], [7.07, 8.876, 7.909], [2.414, 4.429, 12.737], [6.311, 5.612, 11.452], [6.492, 4.981, 9.969], [8.063, 7.939, 12.338], [6.361, 3.026, 12.807], [9.691, 9.988, 10.83], [3.097, 2.569, 8.085], [2.08, 8.963, 5.889], [1.762, 10.338, 6.72], [2.645, 7.499, 6.371], [8.332, 1.097, 7.369], [2.472, 10.2, 8.163], [7.482, 9.965, 5.549], [10.321, 6.966, 8.419], [2.716, 8.592, 10.408], [4.007, 6.961, 5.681], [0.448, 5.713, 9.33], [1.867, 7.411, 12.796], [2.395, 1.121, 5.965], [9.465, 9.978, 9.237], [3.745, 3.772, 10.463], [0.201, 0.15, 7.049], [9.241, 6.435, 7.298], [7.943, 5.784, 7.989], [0.028, 2.664, 10.461], [3.154, 8.936, 8.897], [10.05, 1.015, 11.28], [3.116, 2.464, 9.71], [5.884, 4.93, 5.396], [5.57, 4.167, 21.587], [5.572, 7.668, 21.58], [8.097, 0.674, 21.781], [0.492, 7.574, 19.354], [8.094, 7.672, 21.778], [4.313, 0.667, 23.164], [2.603, 2.232, 17.955], [9.563, 4.17, 23.176], [2.843, 7.664, 21.771], [3.678, 3.892, 18.551], [2.194, 9.709, 15.068], [0.322, 0.68, 21.583], [6.449, 4.408, 17.777], [1.565, 5.796, 19.918], [4.314, 4.165, 23.17], [4.024, 10.186, 13.95], [0.298, 9.968, 15.881], [5.603, 2.419, 23.544], [6.808, 5.904, 19.936], [0.319, 4.168, 21.593], [9.563, 7.671, 23.165], [7.93, 5.72, 17.743], [0.131, 4.285, 19.474], [3.164, 2.413, 23.599], [1.494, 9.358, 19.959], [8.854, 0.955, 19.194], [0.355, 9.422, 23.527], [5.545, 10.378, 15.235], [1.731, 9.418, 22.06], [0.321, 7.666, 21.582], [2.847, 0.67, 21.774], [3.164, 9.415, 23.585], [7.615, 7.657, 18.329], [0.341, 0.409, 19.42], [5.438, 4.379, 19.437], [3.685, 2.085, 16.21], [8.413, 5.926, 23.598], [9.566, 0.671, 23.168], [5.574, 0.678, 21.585], [1.727, 2.418, 22.073], [9.619, 6.01, 19.09], [5.603, 9.418, 23.532], [1.554, 7.241, 17.732], [6.979, 5.92, 22.069], [0.564, 4.421, 15.819], [8.095, 4.171, 21.79], [0.14, 8.056, 15.48], [3.165, 5.92, 23.596], [5.914, 7.733, 19.431], [6.982, 9.422, 22.068], [1.237, 2.34, 19.757], [9.976, 0.335, 14.283], [7.894, 9.732, 18.206], [3.844, 0.958, 18.605], [4.312, 7.665, 23.159], [1.727, 5.915, 22.072], [8.416, 9.421, 23.596], [2.943, 5.814, 17.781], [0.354, 5.922, 23.544], [6.979, 2.421, 22.075], [4.269, 8.232, 14.205], [6.848, 9.451, 19.985], [3.986, 6.988, 16.511], [1.05, 2.756, 14.914], [4.432, 6.319, 19.102], [0.998, 0.762, 17.508], [8.611, 9.977, 16.308], [9.326, 5.271, 16.385], [8.415, 2.42, 23.604], [5.603, 5.919, 23.536], [0.355, 2.417, 23.547], [2.844, 4.166, 21.787], [2.856, 1.364, 13.456], [0.187, 5.506, 14.208], [7.729, 0.132, 14.459], [8.914, 3.448, 18.56], [2.463, 5.089, 15.743], [0.414, 5.241, 12.308], [3.102, 3.04, 14.556], [6.766, 2.694, 19.897], [1.205, 4.128, 17.776], [5.128, 0.642, 17.18], [7.656, 8.481, 13.838], [9.832, 9.164, 18.654], [7.152, 6.692, 16.01], [9.023, 6.86, 14.83], [0.745, 1.546, 13.129], [2.341, 7.456, 14.913], [5.564, 7.946, 15.822], [7.066, 2.119, 13.899], [6.984, 1.314, 17.685], [5.124, 10.47, 12.261]]}, "structure_after_r2SCAN": {"cell_angstrom": [10.5, 10.5, 29.0], "elements": "Si Si O O O O O Si O O Si O O O Si O O O Si O O Si Si O O O O Si O O O O Si O Si O Si O Si O O O O O Si O Si Si Si O O Si Si O O O O O O Si O O O O O Si O Si Si O Si O O O O Hf O Hf Hf Hf O O O O O O Hf Hf Hf O O O Hf Hf Hf O O O O O Hf O O O O Hf Hf O O Hf O Hf O O O Hf Hf O O O Hf Hf O O Hf O Hf Hf O Hf O Hf O O O O O O O O O O O O O O Lu O O Sc Sc O O Sc O O O Lu Lu Lu Sc O O O", "tags": "00011101010000001100100100011011000111101101111110000000010110110001011022212212211211211212211211212222111122221212121212111122212211111111222211111111111111111111", "positions_angstrom": [[7.484, 8.54, 6.361], [7.099, 0.85, 6.349], [1.597, 6.34, 6.018], [6.284, 2.253, 11.365], [4.74, 5.708, 11.769], [8.388, 9.351, 11.573], [4.735, 9.194, 9.027], [1.553, 7.94, 11.307], [6.748, 2.186, 5.483], [10.455, 3.22, 12.051], [2.865, 2.581, 6.486], [6.34, 3.605, 7.593], [8.898, 7.745, 6.407], [1.711, 3.65, 6.049], [1.023, 4.974, 6.66], [5.766, 0.5, 7.249], [5.753, 8.994, 17.453], [6.904, 7.11, 11.456], [5.43, 6.338, 6.124], [4.28, 2.982, 5.846], [7.011, 4.549, 12.469], [6.027, 9.98, 8.499], [9.657, 0.68, 8.179], [9.263, 6.854, 12.505], [5.428, 6.012, 7.739], [2.886, 7.628, 7.975], [1.308, 4.886, 8.262], [3.85, 4.366, 11.928], [1.133, 6.491, 10.57], [9.919, 5.189, 6.468], [6.52, 0.251, 9.828], [0.411, 9.078, 11.283], [6.574, 5.019, 8.376], [10.076, 2.051, 8.974], [5.82, 3.424, 6.052], [1.662, 2.298, 10.371], [5.504, 0.892, 10.943], [4.753, 3.448, 13.054], [7.869, 2.053, 18.607], [6.456, 7.503, 5.694], [4.096, 1.239, 10.174], [10.221, 4.473, 10.107], [7.07, 8.876, 7.909], [2.442, 4.433, 12.674], [6.326, 5.612, 11.414], [6.506, 4.928, 9.959], [8.053, 7.909, 12.284], [6.394, 3.046, 12.777], [9.67, 9.997, 10.817], [3.097, 2.569, 8.085], [2.08, 8.963, 5.889], [1.762, 10.338, 6.72], [2.645, 7.499, 6.371], [8.332, 1.097, 7.369], [2.472, 10.2, 8.163], [7.482, 9.965, 5.549], [10.321, 6.966, 8.419], [2.71, 8.608, 10.408], [4.007, 6.961, 5.681], [0.441, 5.71, 9.32], [1.845, 7.399, 12.756], [2.395, 1.121, 5.965], [9.456, 9.967, 9.223], [3.758, 3.779, 10.419], [0.201, 0.15, 7.049], [9.241, 6.435, 7.298], [7.943, 5.784, 7.989], [0.043, 2.667, 10.446], [3.154, 8.936, 8.897], [10.005, 1.027, 11.249], [3.133, 2.454, 9.705], [5.884, 4.93, 5.396], [5.577, 4.003, 21.394], [5.579, 7.504, 21.387], [8.104, 0.51, 21.588], [0.504, 7.418, 19.136], [8.101, 7.508, 21.585], [4.32, 0.503, 22.971], [2.606, 2.087, 17.8], [9.57, 4.006, 22.983], [2.85, 7.5, 21.578], [3.7, 3.739, 18.373], [2.154, 9.695, 14.959], [0.33, 0.516, 21.389], [6.459, 4.222, 17.59], [1.584, 5.65, 19.721], [4.322, 4.001, 22.976], [4.018, 10.154, 13.877], [0.243, 9.93, 15.756], [5.61, 2.255, 23.351], [6.829, 5.738, 19.734], [0.326, 4.004, 21.4], [9.57, 7.507, 22.972], [7.921, 5.56, 17.579], [0.132, 4.138, 19.304], [3.171, 2.249, 23.405], [1.496, 9.191, 19.758], [8.867, 0.79, 19.026], [0.362, 9.258, 23.334], [5.558, 10.312, 15.123], [1.738, 9.254, 21.866], [0.328, 7.502, 21.389], [2.854, 0.507, 21.58], [3.171, 9.251, 23.392], [7.654, 7.511, 18.171], [0.35, 0.259, 19.251], [5.463, 4.215, 19.254], [3.698, 1.908, 16.068], [8.42, 5.762, 23.404], [9.574, 0.507, 22.974], [5.581, 0.514, 21.392], [1.734, 2.254, 21.879], [9.633, 5.858, 18.914], [5.61, 9.255, 23.338], [1.545, 7.039, 17.496], [6.986, 5.756, 21.876], [0.591, 4.325, 15.7], [8.102, 4.007, 21.597], [0.116, 8.023, 15.397], [3.172, 5.756, 23.402], [5.931, 7.584, 19.24], [6.989, 9.258, 21.875], [1.254, 2.184, 19.594], [9.943, 0.294, 14.148], [7.913, 9.571, 18.032], [3.834, 0.823, 18.488], [4.319, 7.501, 22.966], [1.734, 5.751, 21.879], [8.423, 9.257, 23.403], [2.983, 5.651, 17.627], [0.361, 5.758, 23.35], [6.986, 2.258, 21.881], [4.223, 8.203, 14.092], [6.861, 9.295, 19.8], [3.995, 6.887, 16.362], [1.072, 2.674, 14.796], [4.46, 6.157, 18.935], [0.992, 0.667, 17.348], [8.57, 9.898, 16.13], [9.329, 5.135, 16.231], [8.422, 2.256, 23.41], [5.61, 5.755, 23.343], [0.362, 2.253, 23.353], [2.851, 4.003, 21.594], [2.9, 1.334, 13.324], [0.305, 5.551, 14.167], [7.7, 0.086, 14.29], [8.934, 3.281, 18.391], [2.547, 4.874, 15.63], [0.492, 5.228, 12.279], [3.146, 2.995, 14.484], [6.788, 2.533, 19.719], [1.216, 3.969, 17.624], [5.132, 0.486, 17.075], [7.584, 8.388, 13.78], [9.877, 9.024, 18.401], [7.139, 6.547, 15.877], [9.036, 6.795, 14.751], [0.789, 1.471, 13.045], [2.299, 7.429, 14.881], [5.577, 7.832, 15.645], [7.093, 2.152, 13.879], [6.992, 1.165, 17.523], [5.218, 10.479, 12.244]]}, "run_times": ["melt and quench of 2 cells with the learned potential PET-MAD, 64 runs (164 atoms): 2,068 to 5,318 s each on 4 vCPUs (AMD EPYC, Intel Xeon).", "r²SCAN relaxation, 128 runs (164 atoms): 130 to 958 s each on 16 vCPUs (AMD EPYC, Intel Xeon).", "HSE06 single point, 4 runs (164 atoms): 495 to 709 s each on 16 vCPUs (AMD EPYC)."]}